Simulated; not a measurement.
{"material": "amorphous Si₉₃Al₇ oxynitride with 61% N", "nominal_atomic_percent": {"Al": 2.79, "N": 36.66, "O": 23.44, "Si": 37.11}, "how_its_cells_were_made": "The learned potential PET-MAD-S 1.6 cooled 6 melts of about 101 atoms (starting temperature 4000 to 4400 K) at 88 to 96 K/ps, with its pressure corrected to DFT's, to 45% of their starting temperature, and then to 300 K in a few ps. VASP, in r²SCAN+rVV10 without spin, then relaxed each glass's atoms and volume at 0 K. Springs kept the hot anions from pairing. So fast a quench leaves more disorder than a real glass has, and the composition may really crystallise or unmix.", "cell": "Number 2 of 6. One cell's values scatter about the glass's.", "atoms_in_the_cell": {"Al": 2, "N": 36, "O": 23, "Si": 37}, "structure": {"method": "A learned potential's quench, last relaxed in r²SCAN+rVV10 by our DFT code.", "cubic_cell_side_angstrom": 10.43, "positions_angstrom": {"Al": [[6.66, 6.13, 1.51], [6.0, 5.44, 7.02]], "N": [[2.13, 3.49, 10.41], [4.98, 1.56, 2.74], [10.07, 7.34, 2.78], [1.76, 8.13, 5.46], [5.4, 6.19, 2.91], [4.65, 8.52, 9.87], [10.2, 1.33, 3.61], [6.91, 8.18, 4.25], [7.99, 7.63, 1.39], [0.6, 8.1, 7.59], [1.15, 3.17, 5.51], [2.3, 5.7, 6.81], [8.7, 9.67, 2.94], [7.19, 5.71, 5.31], [3.19, 4.87, 1.69], [1.18, 9.51, 3.22], [5.91, 9.24, 6.59], [4.55, 0.39, 0.15], [8.7, 7.66, 9.25], [0.47, 5.48, 1.54], [5.31, 1.2, 5.25], [8.51, 5.25, 0.27], [10.04, 5.79, 6.28], [3.32, 8.9, 7.54], [3.42, 4.52, 4.34], [7.31, 9.94, 10.21], [8.31, 10.37, 5.59], [2.6, 1.47, 4.07], [7.02, 1.13, 7.83], [2.61, 7.08, 3.05], [6.24, 6.26, 10.19], [10.16, 9.39, 0.67], [9.23, 3.87, 4.28], [7.62, 5.53, 7.86], [4.63, 6.85, 5.53], [1.23, 3.26, 2.79]], "O": [[1.34, 0.31, 6.51], [9.32, 3.05, 1.53], [6.42, 3.65, 3.94], [1.69, 2.47, 7.93], [5.97, 9.17, 1.97], [8.34, 2.43, 9.57], [0.94, 5.48, 4.23], [4.73, 4.37, 6.73], [0.34, 1.39, 9.84], [7.97, 5.47, 2.68], [10.28, 3.88, 9.41], [3.75, 9.52, 4.03], [4.76, 3.24, 0.29], [7.62, 1.56, 3.62], [4.41, 0.64, 8.01], [9.69, 1.89, 6.88], [8.39, 7.88, 6.59], [5.22, 6.91, 7.87], [6.65, 1.8, 0.64], [1.66, 0.83, 1.47], [2.15, 10.0, 9.59], [9.22, 10.01, 8.07], [3.78, 5.66, 9.63]], "Si": [[2.28, 3.19, 4.19], [0.9, 1.89, 6.64], [7.72, 4.59, 4.07], [1.78, 9.18, 6.83], [0.98, 0.11, 0.16], [2.4, 8.54, 3.95], [1.03, 6.4, 2.91], [1.61, 4.22, 1.45], [3.6, 4.34, 0.13], [7.78, 6.17, 9.43], [9.99, 2.91, 3.01], [4.11, 0.7, 4.03], [6.12, 2.05, 3.93], [7.27, 1.21, 9.67], [8.42, 6.14, 6.51], [7.37, 8.69, 2.67], [5.66, 9.56, 0.4], [8.77, 0.51, 4.01], [3.74, 9.91, 9.11], [8.56, 0.75, 7.12], [9.28, 6.19, 1.65], [5.61, 0.55, 6.93], [5.06, 1.77, 0.99], [3.59, 5.26, 5.93], [10.2, 8.98, 2.4], [1.34, 0.78, 3.08], [7.33, 8.98, 5.69], [4.6, 8.09, 6.79], [8.57, 8.8, 0.11], [9.45, 8.42, 7.94], [9.04, 3.62, 0.0], [4.86, 6.88, 9.5], [1.13, 6.8, 6.49], [3.73, 5.69, 3.03], [0.11, 4.53, 5.24], [1.04, 2.79, 9.36], [5.93, 6.78, 4.42]]}}, "density": {"method": "The volume that VASP's r²SCAN+rVV10 gave after the learned potential's quench.", "known_error": "It was 4% from the measured density (root mean square) in 45 oxide glasses and dense films.", "g_per_cm3": 2.88}, "thermal_conductivity": {"method": "Calculated by the harmonic theory of Allen and Feldman, in r²SCAN+rVV10 without spin, by our plane-wave PAW DFT code. That relaxed the cell's atoms again at its volume, to 0.003 eV/Å, and found its force constants by perturbation theory, at 500 eV and Γ. They were interpolated to 4×4×4 wavevectors, with the long-ranged forces of the Born charges. A mode's diffusivity sums its couplings to the others by the heat flux, and we gave that sum's delta function a Gaussian's standard deviation of 1.8 meV, which is four spacings of the lower half of the modes. The modes have Bose–Einstein statistics, and the structure is frozen at every temperature. Anharmonicity, the long free paths of sound waves, any electrons' heat and a film's interfaces are left out.", "known_error": "It usually reads low, and it failed its check on films. For about 55 bulk oxide glasses at room temperature, it gave a median 0.8 of the measured value, and 0.65 to 1.1 for eight in ten. About a quarter of those were measured as diffusivities, which we multiplied by our own heat capacities. For 19 oxide and nitride films the median was 0.8 too, but that range was 0.5 to 1.6, and it predicted the changes between one laboratory's films no better than assuming none. In–Zn and In–Ga–Zn oxides read 0.45 to 0.75, and no oxide of Hf or Zr could be checked. Other temperatures are nearly unchecked, and the cold values can be much lower still, as Si₃N₄'s was at 100 K.", "cautions": ["Some of these results are doubtful; see the notes after them."], "at_300_k_w_per_m_k": 1.26, "along_x_y_and_z_at_300_k_w_per_m_k": [1.32, 1.27, 1.2], "by_temperature_w_per_m_k": {"100 K": 0.462, "150 K": 0.746, "200 K": 0.967, "250 K": 1.13, "300 K": 1.26, "400 K": 1.43, "500 K": 1.54, "600 K": 1.61}, "notes_on_the_results": {"cautions": ["In this cell, halving or doubling the Gaussian changes the value at 100 K by 10%."]}}, "dielectric_response": {"method": "Perturbation theory in r²SCAN+rVV10 by our DFT code, on a shifted 2×2×2 mesh, with the ions' part from the harmonic modes at Γ. One soft mode can dominate that part in a cell.", "known_error": "These weren't themselves checked against measurements. In 356 oxide cells both constants were a median 2% above those of a method in VASP, whose static constant erred by about 25% against measured oxides. That one was 1.6 to 1.8 times too high for five of nine films with much La or Zr, and only 0.4 to 0.6 of the four highest measured constants, those of Nb₂O₅, SrTa₂O₆, LaLuO₃ and a bismuth borate.", "electronic_dielectric_constant": 3.37, "static_dielectric_constant": 7.12, "mean_born_charges_e": {"Al": 2.75, "N": -2.28, "O": -1.94, "Si": 3.28}}, "run_times": ["r²SCAN+rVV10 relaxation, perturbation theory with a field and Allen–Feldman sums in our DFT code (98 atoms): 283 s on 16 vCPUs (AMD EPYC)."]}